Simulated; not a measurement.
{"formula": "NiPt5", "space_group": "P4/mmm", "property": "magnetocrystalline anisotropy and orbital moments", "method": {"name": "r²SCAN with spin–orbit coupling, in the projected form, by second variation, summed by tetrahedra", "program": "dft", "known_error": "On 20 ferromagnetic metals in our tests, given their measured structures and orders, it had the measured easy direction for 16 and the anisotropy constant within a factor of two for 10, but another order can reverse its sign. r²SCAN has no unique form for spins that can tilt. On 60 random magnets with small cells, in the DFT code but with smearing, older PAW data and coarser k-meshes, the spin–orbit part in its multicollinear form, which we trust less, differed from the projected form's by a median of 21%, and had the other sign for 6. In the projected form, second variation came within 10% of self-consistent runs for 56 of the 58 of those that had both."}, "notes": ["With so heavy an element, second variation can be a third off a self-consistent result.", "The anisotropy is for 0 K, and includes the dipolar energy. We haven't tested the orbital moments against measurements.", "An element's sites are numbered as they come in the structure.", "The remaining notes are on the crystal's structure and ground state.", "r²SCAN can give a metal moments that are too large, or that the real one lacks, and can choose the wrong order."], "caution": "The crystal's structure or ground state is in some doubt; see the notes after the results.", "values": {"anisotropy_constant_MJ_per_m3": -1.71, "anisotropy_energy_meV_per_magnetic_atom": -0.94, "easy_plane_at_right_angles_to": "c", "direction_is_clear_of_the_k_point_error": true, "field_that_turns_it_out_of_the_plane_T": 11, "spin_magnetisation_T": 0.38, "orbital_moments_μB": {"spins along c": {"Ni": 0.027, "Pt1": 0.061, "Pt2": 0.063, "Pt3": 0.086}, "spins along a": {"Ni": 0.005, "Pt1": 0.084, "Pt2": 0.063, "Pt3": 0.101}}}, "structure": {"cell": {"a": 2.756, "c": 11.534}, "sites": [["Ni", "1a", 0, 0, 0], ["Pt", "1d", 0.5, 0.5, 0.5], ["Pt", "2g", 0, 0, 0.326], ["Pt", "2h", 0.5, 0.5, 0.149]], "relaxed_in": "r²SCAN", "starting_structure": "a calculated one from the Alexandria database"}, "ground_state": {"method": "r²SCAN", "program": "dft", "energy_above_hull_meV_per_atom": 11, "magnetic_order": "ferromagnetic"}, "notes_on_the_results": {"notes": ["Spin–orbit coupling is added to the collinear state by second variation. In r²SCAN the spin moments within atomic spheres are Ni 1.10, Pt1 0.40, Pt2 0.34, Pt3 0.41 μB. The magnetic atoms are taken to be those of Ni.", "The spins lie in the plane at right angles to c. Along c they cost 0.94 meV per magnetic atom more, so K = −1.71 MJ/m³, to within about 0.14 from the k-points and how they are summed.", "In meV per magnetic atom, the energy along a less that along c is made of −0.83 from spin–orbit coupling in second variation with smearing, −0.10 from removing the smearing and −0.01 from the dipolar fields between the atoms (without a sample's shape). Half the change in each element's spin–orbit energy is Ni +0.18, Pt −1.32. That splits what two elements cause together equally between them, and would add up to the first part if second order were exact. Here the shares add up to −1.14, which is far from it, so they are at best a rough guide to which element causes the anisotropy.", "Orbital moments are means over a site's atoms, projected on orthogonalised (Löwdin) atomic orbitals, in second variation, and positive where parallel to the atom's spin.", "As a magnet it has no easy axis, and so no magnetic hardness.", "The dipolar part is summed over the spin density of the run without spin–orbit coupling. It leaves out each atom's field on itself, taking an atom to be all the points that lie nearest to it.", "In its projected form, r²SCAN sees the spin density only along the direction that is being tested, so a tilt of the spins away from that direction has no exchange field.", "The finest k-mesh has 17,496 points. The directions' energies are summed on it by tetrahedra, which have no smearing but converge more slowly with the k-mesh. The density, the spin and orbital moments and the elements' shares have a Gaussian smearing of 0.1 eV. The PAW data and the cutoff, of 627 eV, are the defaults of the DFT code.", "The remaining notes are on the crystal's structure and ground state.", "Another structure of this formula, one from Alexandria in space group Cmmm, lies 11 meV per atom below the crystal."]}, "run_times": {"this_property": ["r²SCAN single point (6 atoms, 648 k-points, spin-polarised): 60 s on 4 vCPUs (Intel Xeon).", "NumPy and SciPy, dipolar sum over the spin density: 6 s on 4 vCPUs (Intel Xeon).", "r²SCAN single point with force-theorem magnetic anisotropy, continued from the converged state, 2 runs (6 atoms, 648 k-points, spin-polarised): 6.4 min (5,184-point k-mesh for the non-self-consistent bands) and 14 min (17,496-point k-mesh for the non-self-consistent bands) on 4 vCPUs (Intel Xeon).", "Together these used 85 vCPU-minutes."]}}